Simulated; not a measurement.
{"formula": "CuFeP2O7", "space_group": "P1", "property": "shifts of the vibrations at Γ with pressure", "method": {"name": "harmonic modes at Γ, from force constants by displacements in r²SCAN+U, in cells with 1% less and more volume, with the shape and atoms relaxed, in the same magnetic order", "program": "The DFT code, with our own scripts for the modes and their slopes", "known_error": "We haven't tested a magnet's slopes against measurement, but in 14 insulators without moments, half of 62 measured slopes, all under 10 cm⁻¹ per GPa, were met within 0.4."}, "notes": ["A Grüneisen parameter is −d ln ν/d ln V, and a slope is that times the frequency over the bulk modulus, both at zero pressure and 0 K.", "In our tests, two codes' Grüneisen parameters differed by up to 0.15 for lines above 170 cm⁻¹, and mostly by up to 0.4 for those from 90 to 150, and none under 90 was compared. For a line near 90 cm⁻¹ that pressure softens fast, they were −5.9 and −4.4.", "Polar modes are taken at their transverse frequencies.", "The cell's angles change too, so the axes' changes needn't add up to the volume's.", "The remaining notes are on the crystal's structure and ground state.", "r²SCAN binds monovalent Cu in oxides too weakly against divalent Cu and the metal, by about 0.1 eV for each Cu atom in our test against measurement. So it makes Cu₂O unstable against CuO and Cu, though the real one is stable.", "r²SCAN+U can choose the wrong magnetic order, or give one to a crystal that really has none.", "With a U, an order of the d orbitals can distort a crystal far more than it really does."], "caution": "Some of these results are doubtful; see the notes after them.", "values": {"highest_mode_slope_cm-1_per_GPa": 6.0, "highest_mode_gruneisen_parameter": 0.52, "least_gruneisen_parameter_of_modes_from_50_cm-1": -0.24, "modes": [{"frequency_cm-1": 75, "symmetry": "A", "allowed_in": "Raman and infrared", "gruneisen_parameter": 2.0, "slope_cm-1_per_GPa": 1.5, "kinetic_energy_and_motion": "Cu 58%, O 31%"}, {"frequency_cm-1": 78, "symmetry": "A", "allowed_in": "Raman and infrared", "gruneisen_parameter": 4.0, "slope_cm-1_per_GPa": 3.1, "kinetic_energy_and_motion": "O 75%; bends P₂O₇ groups"}, {"frequency_cm-1": 132, "symmetry": "A", "allowed_in": "Raman and infrared", "gruneisen_parameter": 0.9, "slope_cm-1_per_GPa": 1.2, "kinetic_energy_and_motion": "O 52%, Fe 33%"}, {"frequency_cm-1": 148, "symmetry": "A", "allowed_in": "Raman and infrared", "gruneisen_parameter": 1.2, "slope_cm-1_per_GPa": 1.8, "kinetic_energy_and_motion": "O 45%, Fe 29%, Cu 20%"}, {"frequency_cm-1": 161, "symmetry": "A", "allowed_in": "Raman and infrared", "gruneisen_parameter": 3.6, "slope_cm-1_per_GPa": 5.8, "kinetic_energy_and_motion": "Fe 42%, Cu 30%, O 19%"}, {"frequency_cm-1": 179, "symmetry": "A", "allowed_in": "Raman and infrared", "gruneisen_parameter": -0.24, "slope_cm-1_per_GPa": -0.4, "kinetic_energy_and_motion": "Cu 49%, O 32%"}, {"frequency_cm-1": 197, "symmetry": "A", "allowed_in": "Raman and infrared", "gruneisen_parameter": 0.25, "slope_cm-1_per_GPa": 0.5, "kinetic_energy_and_motion": "O 87%; turns P₂O₇ groups"}, {"frequency_cm-1": 209, "symmetry": "A", "allowed_in": "Raman and infrared", "gruneisen_parameter": 0.17, "slope_cm-1_per_GPa": 0.3, "kinetic_energy_and_motion": "O 70%, Fe 25%; bends P₂O₇ groups"}, {"frequency_cm-1": 245, "symmetry": "A", "allowed_in": "Raman and infrared", "gruneisen_parameter": 1.56, "slope_cm-1_per_GPa": 3.9, "kinetic_energy_and_motion": "O 63%; stretches Cu–O"}, {"frequency_cm-1": 299, "symmetry": "A", "allowed_in": "Raman and infrared", "gruneisen_parameter": -0.16, "slope_cm-1_per_GPa": -0.5, "kinetic_energy_and_motion": "O 56%, Cu 19%, Fe 17%"}, {"frequency_cm-1": 344, "symmetry": "A", "allowed_in": "Raman and infrared", "gruneisen_parameter": 0.3, "slope_cm-1_per_GPa": 1.0, "kinetic_energy_and_motion": "O 86%; bends P₂O₇ groups"}, {"frequency_cm-1": 366, "symmetry": "A", "allowed_in": "Raman and infrared", "gruneisen_parameter": 0.38, "slope_cm-1_per_GPa": 1.4, "kinetic_energy_and_motion": "O 86%; bends P₂O₇ groups"}, {"frequency_cm-1": 368, "symmetry": "A", "allowed_in": "Raman and infrared", "gruneisen_parameter": 0.94, "slope_cm-1_per_GPa": 3.5, "kinetic_energy_and_motion": "O 70%"}, {"frequency_cm-1": 376, "symmetry": "A", "allowed_in": "Raman and infrared", "gruneisen_parameter": 0.83, "slope_cm-1_per_GPa": 3.2, "kinetic_energy_and_motion": "O 70%, Fe 24%; stretches Fe–O"}, {"frequency_cm-1": 395, "symmetry": "A", "allowed_in": "Raman and infrared", "gruneisen_parameter": 0.89, "slope_cm-1_per_GPa": 3.6, "kinetic_energy_and_motion": "O 81%; bends P₂O₇ groups"}, {"frequency_cm-1": 418, "symmetry": "A", "allowed_in": "Raman and infrared", "gruneisen_parameter": 0.5, "slope_cm-1_per_GPa": 2.1, "kinetic_energy_and_motion": "O 85%; bends P₂O₇ groups"}, {"frequency_cm-1": 450, "symmetry": "A", "allowed_in": "Raman and infrared", "gruneisen_parameter": 1.1, "slope_cm-1_per_GPa": 5.0, "kinetic_energy_and_motion": "O 98%; bends P₂O₇ groups"}, {"frequency_cm-1": 503, "symmetry": "A", "allowed_in": "Raman and infrared", "gruneisen_parameter": 0.07, "slope_cm-1_per_GPa": 0.4, "kinetic_energy_and_motion": "O 68%, P 31%; bends P₂O₇ groups"}, {"frequency_cm-1": 514, "symmetry": "A", "allowed_in": "Raman and infrared", "gruneisen_parameter": 0.33, "slope_cm-1_per_GPa": 1.7, "kinetic_energy_and_motion": "O 63%, P 32%; bends P₂O₇ groups"}, {"frequency_cm-1": 528, "symmetry": "A", "allowed_in": "Raman and infrared", "gruneisen_parameter": 0.13, "slope_cm-1_per_GPa": 0.7, "kinetic_energy_and_motion": "O 61%, P 34%; bends P₂O₇ groups"}, {"frequency_cm-1": 564, "symmetry": "A", "allowed_in": "Raman and infrared", "gruneisen_parameter": 0.17, "slope_cm-1_per_GPa": 1.0, "kinetic_energy_and_motion": "O 76%, P 24%; bends P₂O₇ groups"}, {"frequency_cm-1": 573, "symmetry": "A", "allowed_in": "Raman and infrared", "gruneisen_parameter": 0.53, "slope_cm-1_per_GPa": 3.1, "kinetic_energy_and_motion": "O 73%, P 26%; bends P₂O₇ groups"}, {"frequency_cm-1": 714, "symmetry": "A", "allowed_in": "Raman and infrared", "gruneisen_parameter": 0.32, "slope_cm-1_per_GPa": 2.3, "kinetic_energy_and_motion": "P 61%, O 39%; stretches P–O symmetrically"}, {"frequency_cm-1": 926, "symmetry": "A", "allowed_in": "Raman and infrared", "gruneisen_parameter": 0.41, "slope_cm-1_per_GPa": 3.8, "kinetic_energy_and_motion": "O 85%, P 15%; stretches P–O"}, {"frequency_cm-1": 1010, "symmetry": "A", "allowed_in": "Raman and infrared", "gruneisen_parameter": 0.33, "slope_cm-1_per_GPa": 3.3, "kinetic_energy_and_motion": "O 70%, P 30%; stretches P–O"}, {"frequency_cm-1": 1036, "symmetry": "A", "allowed_in": "Raman and infrared", "gruneisen_parameter": 0.36, "slope_cm-1_per_GPa": 3.8, "kinetic_energy_and_motion": "O 58%, P 42%; stretches P–O antisymmetrically"}, {"frequency_cm-1": 1060, "symmetry": "A", "allowed_in": "Raman and infrared", "gruneisen_parameter": 0.58, "slope_cm-1_per_GPa": 6.3, "kinetic_energy_and_motion": "O 65%, P 35%; stretches P–O"}, {"frequency_cm-1": 1088, "symmetry": "A", "allowed_in": "Raman and infrared", "gruneisen_parameter": 0.26, "slope_cm-1_per_GPa": 2.9, "kinetic_energy_and_motion": "O 95%; stretches P–O antisymmetrically"}, {"frequency_cm-1": 1114, "symmetry": "A", "allowed_in": "Raman and infrared", "gruneisen_parameter": 0.48, "slope_cm-1_per_GPa": 5.4, "kinetic_energy_and_motion": "O 65%, P 35%; stretches P–O antisymmetrically"}, {"frequency_cm-1": 1141, "symmetry": "A", "allowed_in": "Raman and infrared", "gruneisen_parameter": 0.52, "slope_cm-1_per_GPa": 6.0, "kinetic_energy_and_motion": "O 62%, P 38%; stretches P–O antisymmetrically"}], "bulk_modulus_GPa": 99, "percent_change_of_axes_for_1_percent_of_volume": {"a": 0.38, "b": 0.06, "c": 0.66}}, "structure": {"cell": {"a": 4.526, "b": 5.246, "c": 5.406, "alpha": 102.56, "beta": 99.16, "gamma": 100.17}, "sites": [["Cu", "1a", 0, 0, 0], ["Fe", "1a", 0.0027, 0.6259, 0.3877], ["P", "1a", 0.4217, 0.5039, 0.9059], ["P", "1a", 0.6048, 0.0837, 0.4915], ["O", "1a", 0.2282, 0.3736, 0.0716], ["O", "1a", 0.2493, 0.6463, 0.7397], ["O", "1a", 0.2993, 0.9255, 0.317], ["O", "1a", 0.5215, 0.2576, 0.7369], ["O", "1a", 0.7271, 0.6868, 0.0622], ["O", "1a", 0.7797, 0.2564, 0.3498], ["O", "1a", 0.8006, 0.9114, 0.6102]], "relaxed_in": "r²SCAN+U (U = 2.5 eV on Fe)", "starting_structure": "a calculated one from the Open Quantum Materials Database"}, "ground_state": {"method": "r²SCAN+U", "program": "dft", "energy_above_hull_meV_per_atom": 20, "magnetic_order": "antiferromagnetic"}, "notes_on_the_results": {"notes": ["In its harmonic spectrum, by frozen waves, a mode at Γ or on the zone's boundary is too soft, beside the calculation's noise, to be sure of its frequency or that it's real.", "The remaining notes are on the crystal's structure and ground state.", "The crystal's relaxation began in space group C2 with 11 atoms in the primitive cell, and didn't keep that symmetry.", "The crystal has moments on Cu, which has no U, and in our tests on such compounds so narrow a gap in r²SCAN+U was typically a seventh of HSE06's."]}, "run_times": {"this_property": ["r²SCAN+U relaxation in a fixed cell, 11 runs (22 atoms, 180 k-points, spin-polarised): from 67 s (2 steps) to 3.6 min (7 steps) on 16 vCPUs (AMD EPYC), summing to 29 min.", "r²SCAN+U finite-difference Γ-point phonons with their ground state, 3 runs (22 atoms, 180 k-points, spin-polarised): 2.0 to 2.6 h each on 16 vCPUs (Intel Xeon), summing to 7.1 h.", "Together these used 122 vCPU-hours."]}}